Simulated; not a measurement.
{"formula": "SrSnO3", "space_group": "Pnma", "property": "core-level binding energy in X-ray photoemission", "of": {"line": "Sr 3d5/2"}, "method": {"name": "HSE06 without the valence electrons' spin–orbit coupling, with a core electron taken out of one atom in a supercell of 80 atoms, and the valence electrons relaxed (ΔSCF)", "program": "dft", "known_error": "In our tests without moments, this calculation in HSE06 put 15 measured lines of elements past Ti too low by 0.4 to 2.8 eV, so only differences between one element's crystals should be set against measurements."}, "notes": ["The hole leaves the supercell charged. The DFT code adds 0.51 eV for its periodic images, with the electrons' permittivity of 4.0 that it gives in r²SCAN.", "Counted from the valence band's top, an energy tells as much of that top as of the atom's charge, and a spectrum that is counted from the Fermi level would lie higher.", "The energies are the calculation's own, with no measured line to set their scale. In the supercell, the DFT code's search for a lower state of the electrons was off. Satellites, vibrations and surfaces are left out.", "The remaining notes are on the crystal's structure and ground state.", "The gap in r²SCAN is typically 20 to 30% too narrow, by our tests."], "values": {"binding_energy_from_the_valence_band_top_eV": 129.27, "counted_from": "the valence band's top"}, "structure": {"cell": {"a": 5.73, "b": 8.087, "c": 5.721}, "sites": [["Sr", "4c", 0.0268, 0.25, 0.4944], ["Sn", "4a", 0, 0, 0], ["O", "4c", 0.4865, 0.25, 0.5673], ["O", "8d", 0.2178, 0.5354, 0.7174]], "relaxed_in": "r²SCAN", "starting_structure": "a measured one from the Crystallography Open Database"}, "ground_state": {"method": "r²SCAN", "program": "dft", "energy_above_hull_meV_per_atom": 0, "magnetic_order": "none"}, "notes_on_the_results": {"notes": ["The same calculation in plain r²SCAN gives 131.39 eV. Part of that difference is the core's own, and alike in all of the element's crystals."]}, "run_times": {"this_property": ["HSE06 single point (20 atoms, 16 k-points): 15 s on 16 vCPUs (AMD EPYC).", "r²SCAN DFPT permittivity and Born charges with their ground state (20 atoms, 72 k-points, further k-points of its own for the field's response): 18 s on 16 vCPUs (AMD EPYC).", "pydefect, image-charge correction: 1 s on 4 vCPUs (Intel Xeon).", "HSE06 ΔSCF core-level binding energy from a ground state and a spin-polarised core-hole run (80 atoms, 4 k-points): 31 min on 32 vCPUs (AMD EPYC).", "r²SCAN single point (20 atoms, 16 k-points): 4 s on 4 vCPUs (AMD EPYC).", "r²SCAN ΔSCF core-level binding energy from a ground state and a spin-polarised core-hole run (80 atoms, 4 k-points): 41 s on 16 vCPUs (AMD EPYC).", "Together these used 17 vCPU-hours."]}}